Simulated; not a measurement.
{"formula": "C7H4Ag2O6S", "space_group": "P-1", "property": "band gap under pressure", "method": {"name": "r²SCAN+rVV10, from cells of slightly less and more volume with the shape and atoms relaxed, at 0 K", "program": "dft", "known_error": "In our tests of r²SCAN on nine mostly stiff crystals without moments, the gap's dE/d ln V was on average 1.0 eV from the measured one and its dE/dP 7 meV per GPa, though a soft crystal's error per GPa can be many times that."}, "notes": ["The remaining notes are on the crystal's structure and ground state.", "r²SCAN+rVV10 puts Cu's and Ag's filled d levels too high, so such a compound's gap is typically 0.6 to 1.1 eV too narrow, and can close."], "caution": "Some of these results are doubtful; see the notes after them.", "values": {"gap_slope_with_pressure_meV_per_GPa": 24.8, "gap_slope_with_log_volume_eV": -0.72, "least_direct_gap_slope_with_log_volume_eV": -0.82, "hydrostatic_bulk_modulus_GPa": 28.9}, "structure": {"cell": {"a": 6.888, "b": 7.39, "c": 9.668, "alpha": 70.23, "beta": 83.82, "gamma": 70.01}, "sites": [["Ag", "2i", 0.0412, 0.2449, 0.4403], ["Ag", "2i", 0.4176, 0.917, 0.426], ["H", "2i", 0.1409, 0.127, 0.2115], ["H", "2i", 0.2598, 0.3778, 0.7226], ["H", "2i", 0.3065, 0.2347, 0.9733], ["H", "2i", 0.4312, 0.7063, 0.0093], ["C", "2i", 0.0315, 0.328, 0.8467], ["C", "2i", 0.049, 0.1919, 0.1111], ["C", "2i", 0.1437, 0.2518, 0.9776], ["C", "2i", 0.1585, 0.7958, 0.8822], ["C", "2i", 0.1787, 0.6536, 0.1468], ["C", "2i", 0.2609, 0.8776, 0.743], ["C", "2i", 0.2707, 0.7165, 0.0128], ["O", "2i", 0.1167, 0.3821, 0.7135], ["O", "2i", 0.1844, 0.8995, 0.6212], ["O", "2i", 0.2244, 0.7381, 0.3768], ["O", "2i", 0.3068, 0.3808, 0.4054], ["O", "2i", 0.4169, 0.9234, 0.7541], ["O", "2i", 0.4674, 0.4338, 0.7371], ["S", "2i", 0.3218, 0.5775, 0.3091]], "relaxed_in": "r²SCAN+rVV10", "starting_structure": "a measured one from the Crystallography Open Database"}, "ground_state": {"method": "r²SCAN+rVV10", "program": "dft", "energy_above_hull_meV_per_atom": 236, "band_gap_eV": 3.01, "magnetic_order": "none"}, "notes_on_the_results": {"notes": ["With 2% less and more volume (steps of 0.02 in ln V), and the shape and atoms relaxed, the pressure changes by +0.62 and −0.54 GPa, which is a bulk modulus of 28.9 GPa. Each 1% of volume changes a by 0.28%, b by 0.44% and c by 0.19%, and the angles too.", "The r²SCAN+rVV10 gap changes by +14 meV when squeezed and by −15 meV when stretched, so dE/d ln V is −0.72 eV and dE/dP is 24.8 meV per GPa.", "The least direct gap changes by +16 meV when squeezed and by −17 meV when stretched, so its dE/d ln V is −0.82 eV and its dE/dP is 28.5 meV per GPa.", "A slope of under 1 eV in the volume is within the method's error, so even its sign is unsure."]}, "run_times": {"this_property": ["r²SCAN+rVV10 relaxation in a fixed cell, 11 runs (40 atoms, 100 k-points): from 49 s (5 steps) to 99 s (9 steps) on 16 vCPUs, summing to 14 min.", "r²SCAN+rVV10 single point with band energies, 3 runs (40 atoms, 24 k-points, bands at 76 k-points): 19 to 23 s each on 16 vCPUs (AMD EPYC), summing to 63 s.", "Together these used 3.9 vCPU-hours."]}}